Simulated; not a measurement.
{"formula": "Ti3SiC2", "space_group": "P6_3/mmc", "property": "dilute substitutional solute", "of": {"solute": "Co"}, "method": {"name": "r²SCAN supercell, relaxed in a fixed cell and corrected for its strain", "program": "dft", "known_error": "In pure non-magnetic metals, plain r²SCAN missed 22 measured heats of solution by 0.13 eV on average and up to 0.5, 32 changes of volume by 0.6 Å³ and up to 3.8, with transition metals' the worst, and 18 bindings with a vacancy by 0.07 eV and up to 0.2, and all three heats at saturation were 0.3 to 0.7 eV too high; no compound was checked."}, "notes": ["Those differ slightly, which adds to the error of any difference between the runs, and can by itself fail a check.", "One atom of Co took the place of one of Si or Ti or C in a supercell of 108 atoms that repeats every 9.2 Å, and the atoms were relaxed in the fixed cell. Each of four unlike sites was calculated.", "No site between the atoms was calculated. Each relaxation kept its starting symmetry, so a lower form with less would have been missed. Zero-point motion and the entropy of vibrations are left out.", "An element's sites are numbered in the order in which the structure lists them."], "values": {"replaces": "Si", "heat_of_solution_from_its_element_eV": 0.73, "chemical_potential_of_the_replaced_atom_for_that_heat_from_its_element_eV": -0.65, "heat_of_solution_at_saturation_eV": 1.39, "change_of_volume_Å3_per_solute_atom": 1.6, "solute_moment_μB": 1.6}, "structure": {"cell": {"a": 3.067, "c": 17.68}, "sites": [["Ti", "2a", 0, 0, 0], ["Ti", "4f", "1/3", "2/3", 0.1349], ["Si", "2b", 0, 0, 0.25], ["C", "4f", "1/3", "2/3", 0.5725]], "relaxed_in": "r²SCAN", "starting_structure": "a measured one from the Crystallography Open Database"}, "ground_state": {"method": "r²SCAN", "program": "dft", "energy_above_hull_meV_per_atom": 0, "magnetic_order": "none"}, "notes_on_the_results": {"notes": ["Its heat of solution on Si is 0.73 eV, counted from ferromagnetic fcc Co (space group Fm-3m, lower in r²SCAN than its usual form). That is for the growth of the host that favours the solute most, with a chemical potential, counted from the element at 0 K, of −0.65 eV for Si, in equilibrium with solid Ti₆C₅ from Alexandria and solid Ti₅Si₃C from the Materials Project. It would be 1.48 eV on Ti2, 3.23 eV on Ti1 and 3.67 eV on C, in the growth that favours each. At saturation the heat on Si is 1.39 eV, with chemical potentials, counted from the elements at 0 K, of −0.66 eV for Co and −0.65 eV for Si, in equilibrium with solid Ti₆C₅ from Alexandria, solid Ti₅Si₃C from the Materials Project and solid TiCoSi from the Materials Project. The higher that is, the less dissolves. r²SCAN puts the magnetic metal Co too low in energy beside many of its compounds, so a heat that is counted from it may be some tenths of an eV too high, above all where the solute loses its moment.", "Relaxing moves the nearest atoms: 6 Ti by 0.03 Å outwards on average; 6 Si by 0.27 Å inwards on average. By the cell's stress and the host's bulk modulus, each atom of Co would swell the crystal by 1.6 Å³, or 13% of a mean atom's volume. The Co has a moment of 1.65 μB. A real solute's may fluctuate or be screened, which this calculation can't show, and its size and heat depend on it."]}, "run_times": {"this_property": ["Choice of a supercell: 1 s on 16 vCPUs (Intel Xeon).", "r²SCAN single point, 10 runs: from 6 s (12 atoms, 1,764 k-points) to 8.1 min (108 atoms, 196 k-points, spin-polarised) on 16 vCPUs, summing to 22 min.", "r²SCAN relaxation in a fixed cell, 9 runs (108 atoms, 18 k-points): from 38 s (4 steps) to 4.9 min (spin-polarised, 7 steps) on 16 vCPUs, summing to 18 min.", "r²SCAN relaxation in a fixed cell (108 atoms, 18 k-points, spin-polarised, 5 steps): 18 min on 16 vCPUs (AMD EPYC).", "r²SCAN single point (108 atoms, 196 k-points, spin-polarised): 73 min on 16 vCPUs (AMD EPYC).", "Together these used 35 vCPU-hours.", "Its runs, timed or not, include those on the perfect crystal, but not any shared ones behind its elements' energies and its competing phases."]}}